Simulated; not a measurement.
{"formula": "RbTlGeOS2", "space_group": "C2/m", "property": "refractive index and optical absorption", "method": {"name": "r²SCAN+rVV10 by independent particles, moved to HSE06's gap, without excitons, local fields, phonons or spin–orbit coupling", "program": "dft", "known_error": "In our tests on 54 crystals with direct gaps over 1.2 eV, it missed the refractive index measured below the gap by 3% on average, while Abbe numbers were about a quarter too high, and absorption near the edge was often only half the measured."}, "notes": ["If p, d or f levels of Tl form a band edge, spin–orbit coupling mixes them, which can brighten a weak or forbidden transition, though not one that parity forbids, and can shrink the spread between polarisations.", "The onsets share the error of HSE06's gap. In our tests on 56 compounds of Tl, Pb or Bi, HSE06 without spin–orbit coupling missed the measured gap by 0.5 eV on average, and was usually too wide.", "Coordinates of k are in the reciprocal axes of the conventional cell.", "The remaining notes are on the crystal's structure and ground state.", "The gap in r²SCAN+rVV10 is typically 20 to 30% too narrow, by our tests.", "With spin–orbit coupling a gap in r²SCAN+rVV10 is usually too narrow, so it needn't be nearer the real one than the gap without."], "caution": "Some of these results are doubtful; see the notes after them.", "structure": {"cell": {"a": 12.781, "b": 6.507, "c": 9.568, "beta": 129.32}, "sites": [["Rb", "4i", 0.2334, 0, 0.1327], ["Tl", "4i", 0.0949, 0, 0.3744], ["Ge", "4i", 0.3977, 0, 0.8245], ["O", "4g", 0, 0.3042, 0], ["S", "4i", 0.1956, 0, 0.7417], ["S", "4i", 0.4152, 0, 0.6154]], "relaxed_in": "r²SCAN+rVV10", "starting_structure": "a calculated one from the Open Quantum Materials Database"}, "values": {"refractive_index_at_long_wavelengths": 2.15, "electronic_permittivity": 4.63, "refractive_index_at_589_nm": 2.26, "refractive_index_at_589_nm_by_polarisation": {"along b": 2.19, "nearly perpendicular to the ab plane": 2.22, "at 4° from a": 2.37}, "birefringence_at_long_wavelengths": 0.159, "birefringence_at_589_nm": 0.171, "abbe_number": 14, "onset_of_direct_absorption_at_1_per_μm_eV": 3.42, "onset_above_band_gap_eV": 0.12, "onset_of_direct_absorption_at_10_per_μm_eV": 3.98, "direct_absorption_at_589_nm_per_μm": 0, "efficiency_of_an_ideal_solar_cell_0.5_μm_thick_by_direct_absorption_percent": 1.5}, "ground_state": {"method": "r²SCAN+rVV10", "program": "dft", "energy_above_hull_meV_per_atom": 26, "magnetic_order": "none"}, "notes_on_the_results": {"notes": ["Every transition is moved up by 0.53 eV, which makes the least direct gap 3.41 eV, as in HSE06. The band gap in HSE06 is 3.30 eV, and without phonons nothing is absorbed between the two.", "The transition across r²SCAN+rVV10's least direct gap, at a point near k = (0.02, 0.55, 0), is weak: its Kane energy 2|p|²/m is 0.28 eV, as a mean over polarisations. The first transition at that point whose mean Kane energy is 1 eV or more lies 0.67 eV higher.", "Some polarisation reaches 1 per μm at 3.41 eV, and at 4.04 eV all of them do, a spread of 0.63 eV. The first polarisation lies along b and the last at 26° from c, 90° apart.", "Up to 10 eV, the mean ε₂, smoothed by 0.1 eV, has a peak of 7.7 at 5.5 eV.", "Spin–orbit coupling, which is left out, narrows the least direct gap by 0.17 eV, and may move the onsets by as much.", "The remaining notes are on the crystal's structure and ground state.", "The crystal's relaxation began in space group P-1 with 12 atoms in the primitive cell, and ended within 0.03 Å of the higher symmetry of space group C2/m."]}, "run_times": {"this_property": ["HSE06 single point with band energies (12 atoms, 40 k-points, bands at 7 k-points): 12 s on 16 vCPUs (AMD EPYC).", "r²SCAN+rVV10 single point with independent-particle optics (12 atoms, 75 k-points, 110 bands, k·p interpolation between the k-points): 17 s on 16 vCPUs (Intel Xeon).", "r²SCAN+rVV10 single point with independent-particle optics (12 atoms, 75 k-points, 1 k-point for the optics, 25 empty bands): 8 s on 16 vCPUs (AMD EPYC).", "Together these used 9.9 vCPU-minutes."]}}